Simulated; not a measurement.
{"formula": "Sn3Sb4", "space_group": "P-43m", "property": "electric field gradients and quadrupole couplings", "method": {"name": "r²SCAN+rVV10", "program": "dft", "known_error": "In our tests on 74 crystals, 83 quadrupole couplings of various elements lay typically 10% from the measured ones, and within 25% four times in five, though small ones can be far off."}, "notes": ["The gradients are for atoms at rest. Vzz is the tensor's principal value of largest size. A coupling is the size of eQVzz/h, for the isotope's tabulated quadrupole moment Q (Stone, IAEA, INDC(NDS)-0833, 2021).", "Spin–orbit coupling is left out, which can move the gradients at and beside Sn and Sb. In our tests it moved some heavy elements' by next to nothing, and Bi's in Bi₂Se₃ by over half.", "The remaining notes are on the crystal's structure and ground state.", "The ground state's two gaps alone don't show whether spin–orbit coupling has inverted the bands."], "caution": "The crystal's structure or ground state is in some doubt; see the notes after the results.", "values": {"sites": {"Sn": {"Vzz_1e21_V_per_m2": 1.24, "asymmetry": 0.0}, "Sb": {"Vzz_1e21_V_per_m2": -7.61, "asymmetry": 0.0, "Vzz_axis": "along ⟨111⟩", "isotope": "121Sb", "quadrupole_coupling_size_MHz": 99.9, "highest_NQR_line_MHz": 30.0}}}, "structure": {"cell": {"a": 6.211}, "sites": [["Sn", "3c", 0, 0.5, 0.5], ["Sb", "4e", 0.2126, 0.2126, 0.2126]], "relaxed_in": "r²SCAN+rVV10", "starting_structure": "a calculated one from the Alexandria database"}, "ground_state": {"method": "r²SCAN+rVV10", "program": "dft", "energy_above_hull_meV_per_atom": 49, "magnetic_order": "none"}, "notes_on_the_results": {"notes": ["Among the atoms of Sb, Vzz lies along 4 different directions.", "By Löwdin's projections, Sb's p orbital along the axis of Vzz holds 1.20 electrons, and the two across it 1.05 each on average. These counts move charge from anions to cations, so they compare only between sites with like neighbours, and to about 0.03 electron. In our tests an imbalance of under 0.2 electron followed the gradient poorly.", "The remaining notes are on the crystal's structure and ground state.", "In r²SCAN+rVV10, a gap as narrow as this crystal's is often half the real one, or less."]}, "run_times": {"this_property": ["r²SCAN+rVV10 single point with electric field gradients (7 atoms, 256 k-points): 17 s on 4 vCPUs (Intel Xeon).", "r²SCAN+rVV10 single point (7 atoms, 256 k-points): 24 s on 4 vCPUs (Intel Xeon).", "Together these used 2.7 vCPU-minutes."]}}